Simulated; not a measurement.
{"formula": "CsTl2LaI6", "space_group": "R3", "property": "electric field gradients and quadrupole couplings", "method": {"name": "r²SCAN+rVV10", "program": "dft", "known_error": "In our tests on 74 crystals, 83 quadrupole couplings of various elements lay typically 10% from the measured ones, and within 25% four times in five, though small ones can be far off."}, "notes": ["The gradients are for atoms at rest. Vzz is the tensor's principal value of largest size. A coupling is the size of eQVzz/h, for the isotope's tabulated quadrupole moment Q (Stone, IAEA, INDC(NDS)-0833, 2021). A site's number counts its element's sites in the structure's order.", "Spin–orbit coupling is left out, which can move the gradients at and beside Tl and I. In our tests it moved some heavy elements' by next to nothing, and Bi's in Bi₂Se₃ by over half.", "We haven't compared a gradient at Tl1 and Tl2 with measurement, so the known error doesn't cover it.", "The remaining notes are on the crystal's structure and ground state.", "Without spin–orbit coupling, the gap in r²SCAN+rVV10 of a halide of Tl or Pb is typically about 10% too narrow.", "With spin–orbit coupling a gap in r²SCAN+rVV10 is usually too narrow, so it needn't be nearer the real one than the gap without."], "caution": "Some of these results are doubtful; see the notes after them.", "structure": {"cell": {"a": 8.744, "c": 22.509}, "sites": [["Cs", "3a", 0, 0, 0], ["Tl", "3a", 0, 0, 0.2015], ["Tl", "3a", 0, 0, 0.727], ["La", "3a", 0, 0, 0.5275], ["I", "9b", 0.047, 0.3531, 0.1158], ["I", "9b", 0.087, 0.7275, 0.2845]], "relaxed_in": "r²SCAN+rVV10", "starting_structure": "a calculated one from the Alexandria database"}, "values": {"sites": {"Cs": {"Vzz_1e21_V_per_m2": 3.93, "asymmetry": 0.0, "isotope": "133Cs", "quadrupole_coupling_size_MHz": 0.326, "highest_NQR_line_MHz": 0.07}, "Tl1": {"Vzz_1e21_V_per_m2": 0.44, "asymmetry": 0.0}, "Tl2": {"Vzz_1e21_V_per_m2": 1.07, "asymmetry": 0.0}, "La": {"Vzz_1e21_V_per_m2": -2.06, "asymmetry": 0.0, "isotope": "139La", "quadrupole_coupling_size_MHz": 10.3, "highest_NQR_line_MHz": 2.2}, "I1": {"Vzz_1e21_V_per_m2": -9.03, "asymmetry": 0.84, "Vzz_axis": "at 86° to its shortest bond (to La)", "isotope": "127I", "quadrupole_coupling_size_MHz": 150, "highest_NQR_line_MHz": 40.8}, "I2": {"Vzz_1e21_V_per_m2": -9.56, "asymmetry": 0.56, "Vzz_axis": "at 87° to its shortest bond (to La)", "isotope": "127I", "quadrupole_coupling_size_MHz": 159, "highest_NQR_line_MHz": 45.3}}}, "ground_state": {"method": "r²SCAN+rVV10", "program": "dft", "energy_above_hull_meV_per_atom": 76, "magnetic_order": "none"}, "notes_on_the_results": {"notes": ["By Löwdin's projections, I1's p orbital along the axis of Vzz holds 1.84 electrons, and the two across it 1.74 each on average; I2's p orbital along the axis of Vzz holds 1.83 electrons, and the two across it 1.73 each on average. These counts move charge from anions to cations, so they compare only between sites with like neighbours, and to about 0.03 electron. In our tests an imbalance of under 0.2 electron followed the gradient poorly.", "Where the asymmetry is near 1, Vzz's sign and axis say little."]}, "run_times": {"this_property": ["r²SCAN+rVV10 single point with electric field gradients (10 atoms, 98 k-points): 59 s on 4 vCPUs (Intel Xeon).", "r²SCAN+rVV10 single point (10 atoms, 98 k-points): 68 s on 4 vCPUs (Intel Xeon).", "Together these used 8.5 vCPU-minutes."]}}